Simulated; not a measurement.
{"formula": "Cs3B6H12Se4Br", "space_group": "P6_3mc", "property": "point defect", "of": {"defect": "interstitial H"}, "method": {"name": "r²SCAN supercell at one k-point, searched from several starting structures in PBEsol, corrected for its size, and set against HSE06's band edges", "program": "VASP 6.6.1, with our DFT code for the band edges and the permittivity, and pydefect 0.10.1 for the correction", "known_error": "Hydrogen's levels were 0.07 eV from measured ones on average in eight semiconductors, though in wide gaps it came out deep where a shallow state is also seen; formation energies were 0.5 eV off for Schottky and Frenkel pairs, nearly all in halides, and a like calculation of neutral oxygen vacancies was 0.8 eV off."}, "notes": ["Charges from +1 to −1 were calculated, in a supercell of 104 atoms whose images lie 10.7 Å apart. There, at one mean-value k-point, away from Γ, VASP relaxed twelve defect structures with PBEsol, and then, with r²SCAN, the best at each charge that the defect held. A relaxation stops, often at its first step in the second functional, once it is predicted to gain under 4 meV more in the first or 8 meV in the second, and that gain is counted. One that runs out of steps may have up to 50 meV left. The size correction (after Kumagai and Oba) uses a static permittivity of 5.4 to 5.9 by axis.", "Only its likeliest places were calculated, so a lower one may have been missed. Only the nearest neighbours are listed, so longer bonds may be left out. HSE06 often makes so wide a gap too narrow, by a few tenths of an eV or, in the widest, by over 2 eV, so levels may lie further from one edge or both than is given, and one just inside the true gap may be missed. The edges' error also passes into the formation energies of charged states, and of those with a shallow or localised carrier.", "The remaining notes are on the crystal's structure and ground state.", "The gap in r²SCAN is typically 20 to 30% too narrow, by our tests."], "values": {"host_band_gap_eV": 5.62, "stable_charges": [1, -1], "transition_levels": [{"charges": "+1/-1", "above_valence_band_eV": 2.4, "below_conduction_band_eV": 3.22}], "formation_energy_with_fermi_level_at_valence_band_top_eV": {"+1": -0.89, "0": 1.74, "-1": 3.91}, "formation_energy_with_fermi_level_in_mid_gap_eV": 1.1, "growth_for_these_energies": {"chemical_potentials_from_elements_at_0_K_eV": {"H": -0.06}, "in_equilibrium_with": ["solid CsBr from the Materials Project", "solid Cs₃(B₁₂H₁₂)Br from the Materials Project", "solid BSe₂ from the Materials Project", "solid Cs₄B₉Se₉ from the Materials Project"]}, "capture_of_a_carrier": {"charge_before": 0, "captures": "electron", "zero_phonon_line_eV": 3.45, "relaxation_energy_eV": 1.25, "mean_phonon_energy_meV": 134, "huang_rhys_factor": null, "classical_barrier_to_nonradiative_capture_eV": 0.96, "emission_peak_if_radiative_eV": 2.19, "emission_width_at_300_K_eV": 0.97}}, "structure": {"cell": {"a": 10.721, "c": 8.887}, "sites": [["Cs", "6c", 0.1558, 0.8442, 0], ["B", "6c", 0.2308, 0.7692, 0.3657], ["B", "6c", 0.4363, 0.5637, 0.6689], ["H", "6c", 0.4338, 0.5662, 0.8046], ["H", "6c", 0.4963, 0.5037, 0.6174], ["H", "12d", 0.1076, 0.4044, 0.3236], ["Se", "2b", "1/3", "2/3", 0.2765], ["Se", "6c", 0.2258, 0.7742, 0.5969], ["Br", "2a", 0, 0, 0.254]], "relaxed_in": "r²SCAN", "starting_structure": "a calculated one from the Materials Project"}, "ground_state": {"method": "r²SCAN", "program": "our DFT code", "energy_above_hull_meV_per_atom": 0, "magnetic_order": "none"}, "notes_on_the_results": {"notes": ["Aligned by the mean electrostatic potential, HSE06's valence-band top lies 0.38 eV below r²SCAN's, and its conduction-band bottom 0.23 eV above r²SCAN's, whose gap is 5.01 eV with the supercell's settings. Unless it is said below, a deep level stays put while those edges move, so its depth changes by that edge's shift.", "The level (+1/−1) takes more than one electron at once (negative U), and there the charge 0 lies 0.23 eV higher.", "At a charge of −1, it has 1 B at 1.20 Å, and one H atom has moved 0.9 Å away from it. At a charge of +1, it has 2 Br at 1.70 Å.", "By these energies the crystal can't form from Br₂ and H₂ at 1000 K and 1 bar (−1.08 eV for Br and −0.71 eV for H), so the growth that needs the least of those gases is taken, whether or not it is the best. From H₂ gas at 1000 K and 1 bar, whatever else that would form, H⁺ costs −0.24 eV with the Fermi level at the valence-band top.", "At a charge of 0 the defect can capture an electron from the conduction-band bottom, which frees 3.45 eV. The atoms then move, by 6.5 amu^½ Å in mass-weighted distance, and give 1.25 eV to phonons, so the emission peaks at 2.19 eV. Of that relaxation, 0.28 eV is the correction for the cell's size, mostly for the ions' polarisation beyond it. The motion and its forces are only those within the cell. By the forces that set off that motion, the phonons' mean energy is 134 meV, and so the Huang–Rhys factor is 9.4. That makes the band 0.96 eV wide at half its height in the cold, and 0.97 eV at 300 K. The two states' parabolas cross 0.96 eV up, which is the classical barrier to capture without light. Any error in HSE06's gap passes into these energies. This capture is at the level (0/−1), 2.17 eV above the valence-band top and 3.45 eV below the conduction-band bottom. That isn't among the levels above, since the state at a charge of 0 misses being stable by 0.23 eV where it comes nearest. In that state, with one unpaired electron and 76% of the atoms' spin on one Se and one B, it has 1 B at 1.28 Å. Stiff modes rule the phonons' mean energy, and far softer ones the atoms' motion, so that Huang–Rhys factor can't be trusted. The electron is taken from its band's edge, though by this method it first traps itself in this crystal, by 0.77 eV, which would lower the zero-phonon line by as much. In our tests in GaN, this method's emission peaks were 0.15 to 0.9 eV too low.", "Steam and hydrogen's other gaseous compounds are counted only as solids at 0 K, so in a crystal that hydrogen reduces easily the true formation energy is higher. With the Fermi level less than 0.89 eV above the valence-band top, or less than 1.71 eV below the conduction-band bottom, its energy is below zero, so it would form until it had pushed the Fermi level back."]}, "run_times": {"this_property": ["Our DFT code, r²SCAN single point (52 atoms, 3×3×3 k-mesh): 54 s on 4 vCPUs (Intel Xeon).", "Our DFT code, HSE06 single point with band energies (52 atoms, 12 k-points, bands at 2 k-points): 2.2 min on 32 vCPUs (AMD EPYC).", "Our DFT code, r²SCAN single point with band energies (52 atoms, 36 k-points, bands at 4 k-points): 12 s on 16 vCPUs (AMD EPYC).", "Our DFT code, r²SCAN DFPT Γ-point phonons, permittivity and Born charges with their ground state (52 atoms, 3×3×3 k-mesh, further k-points of its own for the field's response): 4.3 min on 16 vCPUs (Intel Xeon).", "pydefect, finite-size charge corrections, 15 runs: 2 to 4 s each on 4 vCPUs, summing to 34 s.", "Its runs, timed or not, include those on the perfect crystal, and any on an element, but not those behind its hull of competing phases."]}}